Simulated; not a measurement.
{"formula": "TlMgIO6", "space_group": "P312", "property": "spin–orbit splittings at the band edges", "method": {"name": "r²SCAN with spin–orbit coupling", "program": "dft", "known_error": "In our tests on 11 semiconductors with no atom heavier than tellurium, r²SCAN's split-off energies were typically 5% under the measured ones (in Carrier and Wei, arXiv:cond-mat/0403409), while its gaps are usually too narrow, and its spin splittings have had only one test against measurement (Sakano et al., arXiv:1205.3005)."}, "notes": ["The bands, and so the gap, were made self-consistent with spin–orbit coupling, with no atom moved.", "Coordinates of k are in the reciprocal axes of the conventional cell."], "structure": {"cell": {"a": 5.185, "c": 4.689}, "sites": [["Tl", "1a", 0, 0, 0], ["Mg", "1d", "1/3", "2/3", 0.5], ["I", "1f", "2/3", "1/3", 0.5], ["O", "6l", 0.374, 0.023, 0.7237]], "relaxed_in": "r²SCAN", "starting_structure": "a guess, made by putting other elements into another crystal's structure, and relaxing or resizing it with learned potentials"}, "values": {"r²SCAN_gap_without_the_coupling_eV": 0.89, "r²SCAN_gap_with_the_coupling_eV": 0.9, "valence_top_at": "near k = (0.53, −0.06, 0.32)", "conduction_bottom_at": "Γ", "valence_spin_splitting_meV": 3, "conduction_spin_splitting_meV": 0, "conduction_spin_splitting_coefficient_α_eV_Å": "under 0.05"}, "ground_state": {"method": "r²SCAN", "program": "dft", "energy_above_hull_meV_per_atom": 0, "magnetic_order": "none"}, "notes_on_the_results": {"notes": ["Without the coupling, neither edge is a threefold level that lies clear of the other bands, so no split-off energy is given.", "Spins at the valence edge: the band's two branches lie 3.2 meV apart. The edge is a valley away from the k-points at which time reversal makes them meet, so it has no linear coefficient.", "Spins at the conduction edge: the band's two branches lie within 1 meV of each other. Near Γ they have no splitting that is linear in k, or one with a coefficient under 0.05 eV Å. The fit gives about 0.007, which is too small to be resolved here.", "The remaining notes are on the crystal's structure and ground state.", "At its size, the gap in r²SCAN is typically 20 to 40% too narrow, by our tests, and can be under half the real one."]}, "run_times": {"this_property": ["r²SCAN+SOC single point with band energies (9 atoms, 150 k-points, with a search for the band edges over many further k-points): 11 s on 16 vCPUs (Intel Xeon)."]}}